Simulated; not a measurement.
{"formula": "Y2MnO2Se2", "space_group": "P-4m2", "property": "electronic permittivity and Born charges", "method": {"name": "HSE06 perturbation theory, with the ions held, on the structure from r²SCAN, in its magnetic order", "program": "dft", "known_error": "In our tests of HSE06 on 15 magnetic insulators, beside four in which it gave no value or didn't finish, the electronic permittivity was typically 6% from the measured one, and no crystal's mean error was much over 10%, except in two compounds of Eu, whose values were 20 and 51% too high."}, "notes": ["The indices and the reflectance, at normal incidence, hold well below the gap and above the vibrations, and the polarisability is by Clausius and Mossotti's relation. A single permittivity is a mean over directions, and the single index and the reflectance follow from the mean electronic permittivity. The principal indices are listed lowest first, and the birefringence is their spread.", "Tensors have x along a and y in the plane of a and b, and a Born tensor is that of the atom at its site's listed position, with a row for each direction of the field. An element's sites are numbered in the structure's order.", "The structure's stability wasn't tested in HSE06.", "The remaining notes are on the crystal's structure and ground state.", "r²SCAN can choose the wrong magnetic order, or give one to a crystal that really has none."], "caution": "The crystal's structure or ground state is in some doubt; see the notes after the results.", "values": {"electronic_permittivity": 5.56, "refractive_index": 2.36, "principal_refractive_indices": [2.274, 2.398, 2.398], "birefringence": 0.124, "reflectance_below_the_gap": 0.164, "electronic_polarisability_Å3_per_formula_unit": 19.2, "electronic_permittivity_tensor": [[5.75, 0, 0], [0, 5.75, 0], [0, 0, 5.17]], "born_charges_e": [{"site": "Y", "mean": 4.15, "tensor": [[4.33, 0, 0], [0, 4.18, 0], [0, 0, 3.95]]}, {"site": "Mn", "mean": 1.78, "tensor": [[1.82, 0, 0], [0, 1.82, 0], [0, 0, 1.7]]}, {"site": "O1", "mean": -2.87, "tensor": [[-2.83, 0, 0], [0, -2.83, 0], [0, 0, -2.93]]}, {"site": "O2", "mean": -2.86, "tensor": [[-2.83, 0, 0], [0, -2.83, 0], [0, 0, -2.91]]}, {"site": "Se", "mean": -2.18, "tensor": [[-1.63, 0, 0], [0, -3.03, 0], [0, 0, -1.88]]}]}, "structure": {"cell": {"a": 3.857, "c": 8.95}, "sites": [["Y", "2g", 0, 0.5, 0.3753], ["Mn", "1a", 0, 0, 0], ["O", "1c", 0.5, 0.5, 0.5], ["O", "1d", 0, 0, 0.5], ["Se", "2g", 0, 0.5, 0.8184]], "relaxed_in": "r²SCAN", "starting_structure": "a guess, made by putting other elements into another crystal's structure, and relaxing or resizing it with learned potentials"}, "ground_state": {"method": "r²SCAN", "program": "dft", "energy_above_hull_meV_per_atom": 17, "magnetic_order": "antiferromagnetic"}, "notes_on_the_results": {"notes": ["The remaining notes are on the crystal's structure and ground state.", "Learned potentials relaxed some other structures of this formula and put them higher, and DFT didn't calculate them, so one may still be lower.", "Without a U, the gap in r²SCAN of a compound with moments on an open d shell can be several times too narrow."]}, "run_times": {"this_property": ["HSE06 single point (14 atoms, 25 k-points, spin-polarised): 20 s on 16 vCPUs (AMD EPYC).", "HSE06 DFPT permittivity and Born charges with their ground state (14 atoms, 25 k-points, further k-points of its own for the field's response, spin-polarised): 9.0 min on 32 vCPUs (Intel Xeon).", "Together these used 4.9 vCPU-hours."]}}